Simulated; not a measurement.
{"formula": "TbVO4", "space_group": "I4_1/amd", "property": "relaxed structure and ground state", "method": {"name": "PBE+D3", "program": "our DFT code", "in_general": "The crystal is relaxed with density functional theory in our DFT code, a plane-wave PAW code, using PBE+D3, with spin. That is PBE, a GGA functional, with the D3(BJ) correction for dispersion forces. DFT starts from a learned potential's guess (PET-MAD or PET-OMat) where that lies near the starting structure, and from the starting structure too where the guess goes far. A few collinear magnetic orders are tried wherever a moment survives, and the relaxation keeps the starting symmetry unless such an order lowers it. All this is at 0 K, for perfectly ordered crystals, without zero-point energy, spin–orbit coupling or a Hubbard U.", "caveats": ["Holding 4f in the core can leave false steps in formation energy against La and Lu, which keep it in the valence. We haven't measured them in PBE+D3. A frozen 4f shell overstates the lanthanides' contraction. In our r²SCAN tests against measured cells, insulators' volumes were typically 2% too large with Pr or Nd and 1 to 2% too small with Dy to Tm, against 0.5% too large with Y, La or Lu.", "Tb's filled 4f level can really lie above the anions' bands, and narrow the gap greatly. Tb₂O₃'s measured optical gap is 3.8 eV (quoted by Gillen et al., arXiv:1208.0503), while in our test HSE06 gave 5.1 with that shell frozen.", "Our PAW files hold the 4f electrons of Tb in the core, as those of a trivalent ion, so its 4f moments and levels are left out unless a method treats that shell by name."]}, "notes": ["Tb is calculated as trivalent, with its 4f electrons held in the core, so their moment and levels are left out. Its PAW file is pslibrary's, regenerated by Quantum ESPRESSO 7.5's atomic code with an added f projector that was set by agreement with VASP."], "values": {"volume_Å3_per_atom": 13.52, "density_g_per_cm3": 5.61, "formation_energy_eV_per_atom": -3.057, "band_gap_eV": 2.93, "least_direct_gap_eV": 2.93, "magnetic_order_without_4f_moments": "none"}, "structure": {"origin_choice": 2, "cell": {"a": 7.175, "c": 6.305}, "sites": [["Tb", "4a", 0, 0.75, 0.125], ["V", "4b", 0, 0.25, 0.375], ["O", "16h", 0, 0.066, 0.2014]], "relaxed_in": "PBE+D3", "starting_structure": "a measured one from the Crystallography Open Database", "before_relaxation": {"space_group": "I4_1/amd", "origin_choice": 2, "cell": {"a": 7.177, "c": 6.329}, "sites": [["Tb", "4a", 0, 0.75, 0.125], ["V", "4b", 0, 0.25, 0.375], ["O", "16h", 0, 0.065, 0.201]]}}, "measured": ["Measured at an unlisted temperature: a = 7.177 Å and c = 6.329 Å (Fuess and Kallel, Journal of Solid State Chemistry 5, 11, 1972; COD 1526059). The relaxed volume is 0.4% smaller. In the measured cell, the relaxed fractional coordinates put every atom within 0.01 Å of its measured place."], "notes_on_the_results": {"notes": ["Relaxed TbVO₄: space group I4_1/amd, 12 atoms in the primitive cell, 13.52 Å³ per atom, 5.61 g/cm³", "Neighbours: Tb has 8 O (4 at 2.32 and 4 at 2.45 Å) [distorted TbO₈ triangular dodecahedron]. V has 4 O at 1.71 Å [VO₄ tetrahedron, angles 101 to 114°]. O has 1 V at 1.71 Å and 2 Tb at 2.32 and 2.45 Å. The shortest Tb–V distance is 3.15 Å, Tb–Tb 3.92 Å and V–V 3.92 Å.", "Formation energy: −3.057 eV per atom, from hcp Tb (space group P6_3/mmc), bcc V (space group Im-3m) and O₂ molecules.", "Holding 4f in the core can leave false steps in formation energy against La and Lu, which keep it in the valence. We haven't measured them in PBE+D3. A frozen 4f shell overstates the lanthanides' contraction. In our r²SCAN tests against measured cells, insulators' volumes were typically 2% too large with Pr or Nd and 1 to 2% too small with Dy to Tm, against 0.5% too large with Y, La or Lu. Tb's filled 4f level can really lie above the anions' bands, and narrow the gap greatly. Tb₂O₃'s measured optical gap is 3.8 eV (quoted by Gillen et al., arXiv:1208.0503), while in our test HSE06 gave 5.1 with that shell frozen.", "Magnetism: no moments survive from a start with parallel spins. Tb's 4f moment is left out, since its 4f electrons are held in the core.", "Band gap (PBE+D3): 2.93 eV, direct, at Γ."]}, "run_times": {"this_calculation": ["Our DFT code, PBE+D3 single point, 2 runs (12 atoms): 5 s (4×4×4 k-mesh, spin-polarised) and 10 s (256 k-points) on 4 vCPUs.", "Our DFT code, PBE+D3 relaxation (12 atoms, 4×4×4 k-mesh, 8 steps): 40 s on 4 vCPUs (Intel Xeon).", "Our DFT code, PBE+D3 single point with band energies, 3 runs (12 atoms, 4×4×4 k-mesh): from 2 s (bands at 9 k-points) to 13 s (bands at 60 k-points) on 4 vCPUs, summing to 22 s.", "s-dftd3, D3 dispersion energies at several volumes (12 atoms): 1 s on 4 vCPUs (Intel Xeon).", "Together these used 5.2 vCPU-minutes."]}}